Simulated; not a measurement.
{"material": "amorphous Al₀.₉Ba₀.₁O₁.₀₅N₀.₂₆ on GaN", "family": "amorphous insulators on GaN and silicon carbide", "design": {"channel": "GaN", "host": "Al", "guest": "Ba", "share": 0.1, "nitrogen": 0.2}, "what": "one periodic stack of amorphous Al₀.₉Ba₀.₁O₁.₀₅N₀.₂₆ and GaN(0001), with two interfaces", "formula": "Al51Ba6Ga120H18N137O66", "method": "Quenched from the melt with the learned potential PET-MAD, and partly relaxed in r²SCAN with the channel's inner planes held. The barriers use this stack's line-up, HSE06 edges for the channel, and dielectric-dependent PBE0 edges for the vibrating glass. The channel is two mirrored halves, whose backs are capped with hydrogen and face each other across a gap.", "check_against_measurements": {"summary": "Barriers for holes were compared with 18 photoemission values from three groups, mostly of simple oxides on GaN. A change of insulator within one group's values was 0.63 eV off, against 1.03 eV for predicting no change, but among the metal oxides alone it was hardly better than predicting no change. Barriers for electrons failed the same check (1.6 eV off, no better than no change), and oxynitrides, the interface's own dipole and the other properties are unchecked.", "properties": {"barrier for holes": {"bar": "missed, with an error in a change of 0.63 eV, where 0.5 was allowed and predicting no change gives 1.03", "least_change_taken_as_resolved": "0.65 eV"}}, "failed": {"barrier for electrons": "an error in a change of 1.63 eV, against a bar of 0.50 and 1.60 for predicting no change"}}, "known_limit": "Against 12 measured cases on GaN and SiC, ten of this method's conduction edges were within about 0.8 eV, as often high as low. MgO's was about 3 eV too low, and that of an oxide of Al and Ti 1.5 eV too high. So a change in the barrier for electrons between insulators was no better than predicting none.", "caveats": ["By our own rule, a cell is partly crystallised if its cations' strongest Bragg peak is over half a perfect crystal's. Glassy ones have 0.15 to 0.4 of it, and some lie between.", "The hybrid's gaps of these glasses can miss those of real films by about 2 eV either way. Silica's is 9.9 eV against a measured 8.9 (Afanas'ev and Stesmans, 2000), and MgO's barriers on GaN are 2.3 eV for holes and 0.1 for electrons, against a measured 1.2 and 2.8 (Supardan and colleagues, 2019)."], "against_photoemission": "This very pair wasn't compared. In the check's Al₂O₃ on GaN, the insulator's conduction edge over the channel's valence edge is 0.13 eV above the median of 3 series of measurements (whose values span 0.8 eV), and the barrier for holes is within 0.1 eV of the median of 2 series of measurements (whose values span 0.8 eV). Nitrogen moves the valence edge, and this design may miss by another amount.", "quench_ps": 13.8, "partly_crystallised": false, "strongest_bragg_peak_of_the_cations": 0.211, "barriers_ev": {"electrons": 1.844, "holes": 0.42}, "r2scan_gap_at_one_k_point_ev": 1.151, "largest_force_left_ev_angstrom": 0.126, "structure_from_learned_potential": {"lattice_angstrom": [[9.567, 5.524, 0.0], [-9.567, 5.524, 0.0], [0.0, 0.0, 48.151]], "sites_fractional": [["Ga", 0.0034, 0.5047, 0.5806], ["Ga", 0.1751, 0.8413, 0.5837], ["Ga", 0.0052, 0.0079, 0.5849], ["Ga", 0.172, 0.3364, 0.5801], ["Ga", 0.3328, 0.6643, 0.5796], ["Ga", 0.34, 0.1681, 0.5852], ["Ga", 0.5046, 0.502, 0.5814], ["Ga", 0.6733, 0.8384, 0.5804], ["Ga", 0.5059, 0.0056, 0.581], ["Ga", 0.6746, 0.3399, 0.5855], ["Ga", 0.8382, 0.6715, 0.5842], ["Ga", 0.8406, 0.176, 0.5878], ["N", 0.1695, 0.6717, 0.5682], ["N", 0.3393, 0.0043, 0.5686], ["N", 0.1732, 0.1685, 0.5699], ["N", 0.3388, 0.5006, 0.5678], ["N", 0.5036, 0.8354, 0.5688], ["N", 0.5059, 0.3359, 0.5708], ["N", 0.671, 0.6696, 0.5692], ["N", 0.8387, 0.0084, 0.5708], ["N", 0.6747, 0.1722, 0.5707], ["N", 0.8375, 0.5075, 0.5692], ["N", 0.0046, 0.84, 0.5711], ["N", 0.0043, 0.3368, 0.5691], ["Ga", 0.1664, 0.6677, 0.5282], ["Ga", 0.3336, 0.0005, 0.5288], ["Ga", 0.1678, 0.1658, 0.5292], ["Ga", 0.334, 0.4997, 0.5277], ["Ga", 0.5005, 0.8341, 0.5282], ["Ga", 0.5007, 0.3325, 0.5297], ["Ga", 0.6676, 0.6667, 0.5286], ["Ga", 0.8353, 0.0029, 0.5296], ["Ga", 0.6691, 0.1684, 0.5298], ["Ga", 0.8331, 0.501, 0.529], ["Ga", 0.0006, 0.8342, 0.5299], ["Ga", 0.9995, 0.333, 0.5288], ["N", 0.0, 0.5, 0.5155], ["N", 0.1667, 0.8333, 0.5155], ["N", 0.0, 0.0, 0.5155], ["N", 0.1667, 0.3333, 0.5155], ["N", 0.3333, 0.6667, 0.5155], ["N", 0.3333, 0.1667, 0.5155], ["N", 0.5, 0.5, 0.5155], ["N", 0.6667, 0.8333, 0.5155], ["N", 0.5, 0.0, 0.5155], ["N", 0.6667, 0.3333, 0.5155], ["N", 0.8333, 0.6667, 0.5155], ["N", 0.8333, 0.1667, 0.5155], ["Ga", 0.0, 0.5, 0.4748], ["Ga", 0.1667, 0.8333, 0.4748], ["Ga", 0.0, 0.0, 0.4748], ["Ga", 0.1667, 0.3333, 0.4748], ["Ga", 0.3333, 0.6667, 0.4748], ["Ga", 0.3333, 0.1667, 0.4748], ["Ga", 0.5, 0.5, 0.4748], ["Ga", 0.6667, 0.8333, 0.4748], ["Ga", 0.5, 0.0, 0.4748], ["Ga", 0.6667, 0.3333, 0.4748], ["Ga", 0.8333, 0.6667, 0.4748], ["Ga", 0.8333, 0.1667, 0.4748], ["N", 0.1667, 0.6667, 0.4615], ["N", 0.3333, 1.0, 0.4615], ["N", 0.1667, 0.1667, 0.4615], ["N", 0.3333, 0.5, 0.4615], ["N", 0.5, 0.8333, 0.4615], ["N", 0.5, 0.3333, 0.4615], ["N", 0.6667, 0.6667, 0.4615], ["N", 0.8333, 1.0, 0.4615], ["N", 0.6667, 0.1667, 0.4615], ["N", 0.8333, 0.5, 0.4615], ["N", 0.0, 0.8333, 0.4615], ["N", 1.0, 0.3333, 0.4615], ["Ga", 0.1667, 0.6667, 0.4209], ["Ga", 0.3333, 1.0, 0.4209], ["Ga", 0.1667, 0.1667, 0.4209], ["Ga", 0.3333, 0.5, 0.4209], ["Ga", 0.5, 0.8333, 0.4209], ["Ga", 0.5, 0.3333, 0.4209], ["Ga", 0.6667, 0.6667, 0.4209], ["Ga", 0.8333, 1.0, 0.4209], ["Ga", 0.6667, 0.1667, 0.4209], ["Ga", 0.8333, 0.5, 0.4209], ["Ga", 0.0, 0.8333, 0.4209], ["Ga", 1.0, 0.3333, 0.4209], ["N", 0.0, 0.5, 0.4076], ["N", 0.1667, 0.8333, 0.4076], ["N", 0.0, 0.0, 0.4076], ["N", 0.1667, 0.3333, 0.4076], ["N", 0.3333, 0.6667, 0.4076], ["N", 0.3333, 0.1667, 0.4076], ["N", 0.5, 0.5, 0.4076], ["N", 0.6667, 0.8333, 0.4076], ["N", 0.5, 0.0, 0.4076], ["N", 0.6667, 0.3333, 0.4076], ["N", 0.8333, 0.6667, 0.4076], ["N", 0.8333, 0.1667, 0.4076], ["Ga", 0.0, 0.5, 0.3669], ["Ga", 0.1667, 0.8333, 0.3669], ["Ga", 0.0, 0.0, 0.3669], ["Ga", 0.1667, 0.3333, 0.3669], ["Ga", 0.3333, 0.6667, 0.3669], ["Ga", 0.3333, 0.1667, 0.3669], ["Ga", 0.5, 0.5, 0.3669], ["Ga", 0.6667, 0.8333, 0.3669], ["Ga", 0.5, 0.0, 0.3669], ["Ga", 0.6667, 0.3333, 0.3669], ["Ga", 0.8333, 0.6667, 0.3669], ["Ga", 0.8333, 0.1667, 0.3669], ["N", 0.1667, 0.6667, 0.3537], ["N", 0.3333, 1.0, 0.3537], ["N", 0.1667, 0.1667, 0.3537], ["N", 0.3333, 0.5, 0.3537], ["N", 0.5, 0.8333, 0.3537], ["N", 0.5, 0.3333, 0.3537], ["N", 0.6667, 0.6667, 0.3537], ["N", 0.8333, 1.0, 0.3537], ["N", 0.6667, 0.1667, 0.3537], ["N", 0.8333, 0.5, 0.3537], ["N", 0.0, 0.8333, 0.3537], ["N", 1.0, 0.3333, 0.3537], ["H", 0.3333, 1.0, 0.3325], ["H", 0.1667, 0.1667, 0.3325], ["H", 0.3333, 0.5, 0.3325], ["H", 0.5, 0.8333, 0.3325], ["H", 0.6667, 0.6667, 0.3325], ["H", 0.6667, 0.1667, 0.3325], ["H", 0.8333, 0.5, 0.3325], ["H", 0.0, 0.8333, 0.3325], ["H", 1.0, 0.3333, 0.3325], ["Ga", 0.9987, 0.5016, 0.9987], ["Ga", 0.1656, 0.8346, 0.999], ["Ga", 0.0005, 0.0032, 0.0023], ["Ga", 0.1716, 0.3313, 0.9987], ["Ga", 0.3355, 0.6686, 0.9991], ["Ga", 0.3356, 0.1648, 0.002], ["Ga", 0.5014, 0.5059, 1.0], ["Ga", 0.6698, 0.8392, 0.9996], ["Ga", 0.5006, 0.9958, 0.0018], ["Ga", 0.6616, 0.3318, 0.0018], ["Ga", 0.8308, 0.6668, 0.0027], ["Ga", 0.8311, 0.1693, 0.0013], ["N", 0.1663, 0.6674, 0.0122], ["N", 0.3333, 0.9961, 0.0135], ["N", 0.1694, 0.1676, 0.0142], ["N", 0.3321, 0.4996, 0.0126], ["N", 0.5019, 0.8316, 0.0144], ["N", 0.4978, 0.3379, 0.0136], ["N", 0.666, 0.6702, 0.0137], ["N", 0.8338, 0.0041, 0.0141], ["N", 0.6654, 0.1666, 0.0146], ["N", 0.8311, 0.4982, 0.0136], ["N", 0.9995, 0.8348, 0.0137], ["N", 0.004, 0.3355, 0.0111], ["Ga", 0.1671, 0.6669, 0.0532], ["Ga", 0.3331, 0.9987, 0.0542], ["Ga", 0.1672, 0.1675, 0.0544], ["Ga", 0.3331, 0.5001, 0.0535], ["Ga", 0.5003, 0.8326, 0.0543], ["Ga", 0.4998, 0.3345, 0.0543], ["Ga", 0.666, 0.6673, 0.0543], ["Ga", 0.8327, 0.0, 0.0544], ["Ga", 0.6665, 0.1663, 0.0547], ["Ga", 0.8335, 0.4994, 0.0542], ["Ga", 0.0007, 0.8338, 0.0543], ["Ga", 0.0013, 0.3341, 0.0532], ["N", 0.0, 0.5, 0.0672], ["N", 0.1667, 0.8333, 0.0672], ["N", 0.0, 0.0, 0.0672], ["N", 0.1667, 0.3333, 0.0672], ["N", 0.3333, 0.6667, 0.0672], ["N", 0.3333, 0.1667, 0.0672], ["N", 0.5, 0.5, 0.0672], ["N", 0.6667, 0.8333, 0.0672], ["N", 0.5, 0.0, 0.0672], ["N", 0.6667, 0.3333, 0.0672], ["N", 0.8333, 0.6667, 0.0672], ["N", 0.8333, 0.1667, 0.0672], ["Ga", 0.0, 0.5, 0.1079], ["Ga", 0.1667, 0.8333, 0.1079], ["Ga", 0.0, 0.0, 0.1079], ["Ga", 0.1667, 0.3333, 0.1079], ["Ga", 0.3333, 0.6667, 0.1079], ["Ga", 0.3333, 0.1667, 0.1079], ["Ga", 0.5, 0.5, 0.1079], ["Ga", 0.6667, 0.8333, 0.1079], ["Ga", 0.5, 0.0, 0.1079], ["Ga", 0.6667, 0.3333, 0.1079], ["Ga", 0.8333, 0.6667, 0.1079], ["Ga", 0.8333, 0.1667, 0.1079], ["N", 0.1667, 0.6667, 0.1212], ["N", 0.3333, 1.0, 0.1212], ["N", 0.1667, 0.1667, 0.1212], ["N", 0.3333, 0.5, 0.1212], ["N", 0.5, 0.8333, 0.1212], ["N", 0.5, 0.3333, 0.1212], ["N", 0.6667, 0.6667, 0.1212], ["N", 0.8333, 1.0, 0.1212], ["N", 0.6667, 0.1667, 0.1212], ["N", 0.8333, 0.5, 0.1212], ["N", 0.0, 0.8333, 0.1212], ["N", 1.0, 0.3333, 0.1212], ["Ga", 0.1667, 0.6667, 0.1618], ["Ga", 0.3333, 1.0, 0.1618], ["Ga", 0.1667, 0.1667, 0.1618], ["Ga", 0.3333, 0.5, 0.1618], ["Ga", 0.5, 0.8333, 0.1618], ["Ga", 0.5, 0.3333, 0.1618], ["Ga", 0.6667, 0.6667, 0.1618], ["Ga", 0.8333, 1.0, 0.1618], ["Ga", 0.6667, 0.1667, 0.1618], ["Ga", 0.8333, 0.5, 0.1618], ["Ga", 0.0, 0.8333, 0.1618], ["Ga", 1.0, 0.3333, 0.1618], ["N", 0.0, 0.5, 0.1751], ["N", 0.1667, 0.8333, 0.1751], ["N", 0.0, 0.0, 0.1751], ["N", 0.1667, 0.3333, 0.1751], ["N", 0.3333, 0.6667, 0.1751], ["N", 0.3333, 0.1667, 0.1751], ["N", 0.5, 0.5, 0.1751], ["N", 0.6667, 0.8333, 0.1751], ["N", 0.5, 0.0, 0.1751], ["N", 0.6667, 0.3333, 0.1751], ["N", 0.8333, 0.6667, 0.1751], ["N", 0.8333, 0.1667, 0.1751], ["Ga", 0.0, 0.5, 0.2158], ["Ga", 0.1667, 0.8333, 0.2158], ["Ga", 0.0, 0.0, 0.2158], ["Ga", 0.1667, 0.3333, 0.2158], ["Ga", 0.3333, 0.6667, 0.2158], ["Ga", 0.3333, 0.1667, 0.2158], ["Ga", 0.5, 0.5, 0.2158], ["Ga", 0.6667, 0.8333, 0.2158], ["Ga", 0.5, 0.0, 0.2158], ["Ga", 0.6667, 0.3333, 0.2158], ["Ga", 0.8333, 0.6667, 0.2158], ["Ga", 0.8333, 0.1667, 0.2158], ["N", 0.1667, 0.6667, 0.229], ["N", 0.3333, 1.0, 0.229], ["N", 0.1667, 0.1667, 0.229], ["N", 0.3333, 0.5, 0.229], ["N", 0.5, 0.8333, 0.229], ["N", 0.5, 0.3333, 0.229], ["N", 0.6667, 0.6667, 0.229], ["N", 0.8333, 1.0, 0.229], ["N", 0.6667, 0.1667, 0.229], ["N", 0.8333, 0.5, 0.229], ["N", 0.0, 0.8333, 0.229], ["N", 1.0, 0.3333, 0.229], ["H", 0.3333, 1.0, 0.2502], ["H", 0.1667, 0.1667, 0.2502], ["H", 0.3333, 0.5, 0.2502], ["H", 0.5, 0.8333, 0.2502], ["H", 0.6667, 0.6667, 0.2502], ["H", 0.6667, 0.1667, 0.2502], ["H", 0.8333, 0.5, 0.2502], ["H", 0.0, 0.8333, 0.2502], ["H", 1.0, 0.3333, 0.2502], ["O", 0.8065, 0.1576, 0.9616], ["Al", 0.4867, 0.8142, 0.6281], ["O", 0.837, 0.3514, 0.7243], ["Al", 0.2771, 0.8256, 0.7797], ["O", 0.8874, 0.1766, 0.747], ["Al", 0.3844, 0.836, 0.8895], ["O", 0.0408, 0.2304, 0.8656], ["Al", 0.75, 0.1853, 0.8029], ["N", 0.3597, 0.8107, 0.8126], ["Ba", 0.853, 0.6724, 0.8705], ["O", 0.6515, 0.6127, 0.7662], ["Al", 0.6429, 0.7894, 0.8912], ["Al", 0.2162, 0.5034, 0.7868], ["O", 0.498, 0.976, 0.6204], ["Al", 0.7341, 0.1872, 0.7388], ["Al", 0.5087, 0.8273, 0.9476], ["Al", 0.6475, 0.1493, 0.9485], ["O", 0.5689, 0.4641, 0.8198], ["O", 0.0016, 0.7119, 0.9149], ["Al", 0.2373, 0.259, 0.7533], ["O", 0.5633, 0.2649, 0.8613], ["O", 0.0059, 0.0459, 0.9646], ["Al", 0.042, 0.2073, 0.6353], ["O", 0.8162, 0.6942, 0.6222], ["Al", 0.5233, 0.1315, 0.6915], ["Al", 0.4683, 0.6531, 0.6879], ["O", 0.5498, 0.2866, 0.7089], ["Al", 0.4619, 0.3683, 0.7229], ["Al", 0.6955, 0.7763, 0.7544], ["N", 0.283, 0.6714, 0.8707], ["O", 0.3169, 0.4282, 0.8534], ["N", 0.4279, 0.3087, 0.7619], ["Al", 0.8744, 0.115, 0.8818], ["O", 0.787, 0.5591, 0.6985], ["N", 0.3889, 0.9713, 0.7573], ["Al", 0.1924, 0.3574, 0.6926], ["O", 0.2089, 0.3201, 0.9597], ["N", 0.8831, 0.2164, 0.6266], ["O", 0.8416, 0.8986, 0.7747], ["O", 0.5, 0.9751, 0.8656], ["Al", 0.8511, 0.0276, 0.948], ["O", 0.1088, 0.6835, 0.7177], ["Al", 0.9673, 0.6593, 0.9495], ["N", 0.3992, 0.7498, 0.7131], ["O", 0.7953, 0.2191, 0.883], ["O", 0.7702, 0.8006, 0.7211], ["N", 0.1967, 0.8388, 0.6227], ["Al", 0.3561, 0.5616, 0.8795], ["Al", 0.9389, 0.0864, 0.7703], ["Al", 0.697, 0.6449, 0.7017], ["O", 0.5364, 0.6393, 0.869], ["Ba", 0.0233, 0.8603, 0.6536], ["Al", 0.6103, 0.3227, 0.8268], ["O", 0.3046, 0.891, 0.912], ["Al", 0.6263, 0.9285, 0.8442], ["O", 0.6161, 0.0474, 0.8215], ["Al", 0.1422, 0.3661, 0.8441], ["O", 0.5238, 0.983, 0.9634], ["Al", 0.6191, 0.1713, 0.8824], ["O", 0.8674, 0.1026, 0.8031], ["O", 0.4703, 0.1633, 0.8095], ["O", 0.0446, 0.6639, 0.8303], ["Al", 0.3588, 0.0019, 0.6357], ["O", 0.0176, 0.521, 0.6196], ["O", 0.1202, 0.8163, 0.9614], ["O", 0.9763, 0.5141, 0.9608], ["O", 0.4843, 0.8, 0.6645], ["Al", 0.0603, 0.5534, 0.691], ["O", 0.5703, 0.835, 0.7617], ["O", 0.7196, 0.3659, 0.6216], ["O", 0.6139, 0.2773, 0.9654], ["O", 0.5224, 0.5356, 0.9601], ["O", 0.6424, 0.6901, 0.6701], ["Al", 0.6582, 0.6724, 0.6337], ["O", 0.3203, 0.1385, 0.9641], ["N", 0.7532, 0.9393, 0.8697], ["O", 0.2463, 0.9537, 0.8391], ["Al", 0.9646, 0.4853, 0.8087], ["O", 0.5183, 0.5447, 0.7123], ["Al", 0.8646, 0.3716, 0.6363], ["O", 0.5011, 0.526, 0.6213], ["Al", 0.2161, 0.671, 0.8363], ["N", 0.7875, 0.3559, 0.8181], ["Al", 0.1769, 0.1432, 0.9465], ["O", 0.0023, 0.4622, 0.7737], ["Al", 0.0012, 0.3706, 0.7433], ["Al", 0.5053, 0.5834, 0.8318], ["Al", 0.1751, 0.6676, 0.6304], ["Al", 0.335, 0.4982, 0.6331], ["O", 0.6838, 0.2266, 0.6746], ["Al", 0.0901, 0.8439, 0.82], ["Al", 0.6867, 0.6871, 0.9477], ["O", 0.944, 0.8642, 0.8277], ["Ba", 0.0314, 0.8476, 0.7397], ["Al", 0.4247, 0.9951, 0.8286], ["N", 0.3715, 0.9896, 0.6747], ["O", 0.9146, 0.4506, 0.6708], ["Ba", 0.0274, 0.3972, 0.9179], ["O", 0.7112, 0.708, 0.9122], ["N", 0.6262, 0.7911, 0.8206], ["N", 0.1268, 0.4567, 0.7135], ["N", 0.3278, 0.6516, 0.6193], ["Al", 0.8178, 0.8988, 0.8122], ["O", 0.3043, 0.4962, 0.9126], ["O", 0.3681, 0.6802, 0.9621], ["Al", 0.4701, 0.2255, 0.9395], ["O", 0.5162, 0.817, 0.9105], ["Ba", 0.7567, 0.0416, 0.669], ["O", 0.921, 0.1095, 0.9168], ["O", 0.0685, 0.2227, 0.6717], ["O", 0.0962, 0.0965, 0.7607], ["O", 0.8186, 0.6606, 0.9634], ["O", 0.3297, 0.4961, 0.6706], ["Al", 0.3649, 0.4394, 0.9394], ["Al", 0.4743, 0.1531, 0.7719], ["N", 0.6896, 0.8515, 0.9593], ["N", 0.1274, 0.4845, 0.8214], ["Al", 0.1564, 0.8762, 0.9248], ["Ba", 0.2875, 0.168, 0.8734], ["O", 0.2625, 0.6631, 0.7661], ["O", 0.1962, 0.3444, 0.6196], ["O", 0.0109, 0.0415, 0.6232], ["O", 0.6057, 0.054, 0.7177], ["Al", 0.2318, 0.635, 0.7298], ["O", 0.6463, 0.8198, 0.6201], ["O", 0.3552, 0.1448, 0.6221], ["O", 0.3849, 0.3058, 0.9239], ["O", 0.2759, 0.2952, 0.7167], ["Al", 0.761, 0.3887, 0.694], ["Al", 0.4868, 0.901, 0.738], ["Al", 0.5119, 0.4787, 0.7833], ["N", 0.5641, 0.1654, 0.9178], ["Al", 0.3474, 0.8175, 0.6819], ["O", 0.122, 0.8275, 0.7854], ["O", 0.1507, 0.0298, 0.9188], ["N", 0.4037, 0.5577, 0.7977], ["Al", 0.4842, 0.7555, 0.795], ["O", 0.1612, 0.3592, 0.7644], ["O", 0.1876, 0.6743, 0.6674], ["O", 0.659, 0.186, 0.7706]]}, "structure_after_r2scan": {"lattice_angstrom": [[9.567, 5.524, 0.0], [-9.567, 5.524, 0.0], [0.0, 0.0, 48.151]], "sites_fractional": [["Ga", 0.0007, 0.5024, 0.5805], ["Ga", 0.1722, 0.8391, 0.5836], ["Ga", 0.0029, 0.0059, 0.5847], ["Ga", 0.1695, 0.3344, 0.5801], ["Ga", 0.3303, 0.6625, 0.5796], ["Ga", 0.3375, 0.166, 0.585], ["Ga", 0.5017, 0.5003, 0.5814], ["Ga", 0.6704, 0.8366, 0.5807], ["Ga", 0.5032, 0.0035, 0.5811], ["Ga", 0.6719, 0.3377, 0.5851], ["Ga", 0.835, 0.6697, 0.584], ["Ga", 0.8378, 0.1735, 0.5873], ["N", 0.1672, 0.6697, 0.5681], ["N", 0.3372, 0.0024, 0.5685], ["N", 0.1712, 0.1672, 0.5698], ["N", 0.3364, 0.499, 0.5678], ["N", 0.5013, 0.8337, 0.5688], ["N", 0.5034, 0.3346, 0.5707], ["N", 0.6682, 0.6681, 0.5692], ["N", 0.8361, 0.0058, 0.5707], ["N", 0.6718, 0.1699, 0.5705], ["N", 0.8355, 0.5062, 0.5691], ["N", 0.0019, 0.8381, 0.571], ["N", 0.0023, 0.3353, 0.569], ["Ga", 0.1661, 0.6675, 0.5283], ["Ga", 0.3335, 0.0004, 0.5288], ["Ga", 0.1677, 0.1658, 0.5293], ["Ga", 0.3338, 0.4995, 0.5278], ["Ga", 0.5004, 0.834, 0.5283], ["Ga", 0.5005, 0.3324, 0.5297], ["Ga", 0.6674, 0.6666, 0.5287], ["Ga", 0.8349, 0.0025, 0.5297], ["Ga", 0.6686, 0.168, 0.5298], ["Ga", 0.833, 0.501, 0.529], ["Ga", 0.0002, 0.8341, 0.5299], ["Ga", 0.9994, 0.3329, 0.5288], ["N", 0.0, 0.5, 0.5155], ["N", 0.1667, 0.8333, 0.5155], ["N", 0.0, 0.0, 0.5155], ["N", 0.1667, 0.3333, 0.5155], ["N", 0.3333, 0.6667, 0.5155], ["N", 0.3333, 0.1667, 0.5155], ["N", 0.5, 0.5, 0.5155], ["N", 0.6667, 0.8333, 0.5155], ["N", 0.5, 0.0, 0.5155], ["N", 0.6667, 0.3333, 0.5155], ["N", 0.8333, 0.6667, 0.5155], ["N", 0.8333, 0.1667, 0.5155], ["Ga", 0.0, 0.5, 0.4748], ["Ga", 0.1667, 0.8333, 0.4748], ["Ga", 0.0, 0.0, 0.4748], ["Ga", 0.1667, 0.3333, 0.4748], ["Ga", 0.3333, 0.6667, 0.4748], ["Ga", 0.3333, 0.1667, 0.4748], ["Ga", 0.5, 0.5, 0.4748], ["Ga", 0.6667, 0.8333, 0.4748], ["Ga", 0.5, 0.0, 0.4748], ["Ga", 0.6667, 0.3333, 0.4748], ["Ga", 0.8333, 0.6667, 0.4748], ["Ga", 0.8333, 0.1667, 0.4748], ["N", 0.1667, 0.6667, 0.4615], ["N", 0.3333, 1.0, 0.4615], ["N", 0.1667, 0.1667, 0.4615], ["N", 0.3333, 0.5, 0.4615], ["N", 0.5, 0.8333, 0.4615], ["N", 0.5, 0.3333, 0.4615], ["N", 0.6667, 0.6667, 0.4615], ["N", 0.8333, 1.0, 0.4615], ["N", 0.6667, 0.1667, 0.4615], ["N", 0.8333, 0.5, 0.4615], ["N", 0.0, 0.8333, 0.4615], ["N", 1.0, 0.3333, 0.4615], ["Ga", 0.1667, 0.6667, 0.4209], ["Ga", 0.3333, 1.0, 0.4209], ["Ga", 0.1667, 0.1667, 0.4209], ["Ga", 0.3333, 0.5, 0.4209], ["Ga", 0.5, 0.8333, 0.4209], ["Ga", 0.5, 0.3333, 0.4209], ["Ga", 0.6667, 0.6667, 0.4209], ["Ga", 0.8333, 1.0, 0.4209], ["Ga", 0.6667, 0.1667, 0.4209], ["Ga", 0.8333, 0.5, 0.4209], ["Ga", 0.0, 0.8333, 0.4209], ["Ga", 1.0, 0.3333, 0.4209], ["N", 0.0, 0.5, 0.4076], ["N", 0.1667, 0.8333, 0.4076], ["N", 0.0, 0.0, 0.4076], ["N", 0.1667, 0.3333, 0.4076], ["N", 0.3333, 0.6667, 0.4076], ["N", 0.3333, 0.1667, 0.4076], ["N", 0.5, 0.5, 0.4076], ["N", 0.6667, 0.8333, 0.4076], ["N", 0.5, 0.0, 0.4076], ["N", 0.6667, 0.3333, 0.4076], ["N", 0.8333, 0.6667, 0.4076], ["N", 0.8333, 0.1667, 0.4076], ["Ga", 0.0, 0.5, 0.3669], ["Ga", 0.1667, 0.8333, 0.3669], ["Ga", 0.0, 0.0, 0.3669], ["Ga", 0.1667, 0.3333, 0.3669], ["Ga", 0.3333, 0.6667, 0.3669], ["Ga", 0.3333, 0.1667, 0.3669], ["Ga", 0.5, 0.5, 0.3669], ["Ga", 0.6667, 0.8333, 0.3669], ["Ga", 0.5, 0.0, 0.3669], ["Ga", 0.6667, 0.3333, 0.3669], ["Ga", 0.8333, 0.6667, 0.3669], ["Ga", 0.8333, 0.1667, 0.3669], ["N", 0.1667, 0.6667, 0.3537], ["N", 0.3333, 1.0, 0.3537], ["N", 0.1667, 0.1667, 0.3537], ["N", 0.3333, 0.5, 0.3537], ["N", 0.5, 0.8333, 0.3537], ["N", 0.5, 0.3333, 0.3537], ["N", 0.6667, 0.6667, 0.3537], ["N", 0.8333, 1.0, 0.3537], ["N", 0.6667, 0.1667, 0.3537], ["N", 0.8333, 0.5, 0.3537], ["N", 0.0, 0.8333, 0.3537], ["N", 1.0, 0.3333, 0.3537], ["H", 0.3333, 1.0, 0.3325], ["H", 0.1667, 0.1667, 0.3325], ["H", 0.3333, 0.5, 0.3325], ["H", 0.5, 0.8333, 0.3325], ["H", 0.6667, 0.6667, 0.3325], ["H", 0.6667, 0.1667, 0.3325], ["H", 0.8333, 0.5, 0.3325], ["H", 0.0, 0.8333, 0.3325], ["H", 1.0, 0.3333, 0.3325], ["Ga", 0.9968, 0.4993, 0.9985], ["Ga", 0.1633, 0.832, 0.9985], ["Ga", 0.9989, 0.001, 0.0018], ["Ga", 0.1702, 0.3289, 0.9986], ["Ga", 0.3333, 0.6667, 0.9991], ["Ga", 0.3335, 0.1621, 0.0017], ["Ga", 0.4992, 0.5034, 0.9997], ["Ga", 0.6681, 0.837, 0.9992], ["Ga", 0.4993, 0.9938, 0.0014], ["Ga", 0.6596, 0.3295, 0.0013], ["Ga", 0.8287, 0.6643, 0.0024], ["Ga", 0.8298, 0.1673, 0.0007], ["N", 0.1644, 0.6655, 0.0122], ["N", 0.3317, 0.9936, 0.0133], ["N", 0.1679, 0.1653, 0.0142], ["N", 0.3307, 0.4977, 0.0126], ["N", 0.5007, 0.83, 0.0143], ["N", 0.4959, 0.3356, 0.0135], ["N", 0.6641, 0.668, 0.0135], ["N", 0.8325, 0.0024, 0.0139], ["N", 0.6643, 0.1648, 0.0144], ["N", 0.8291, 0.496, 0.0135], ["N", 0.9976, 0.8327, 0.0135], ["N", 0.0025, 0.3334, 0.0111], ["Ga", 0.1669, 0.6669, 0.0531], ["Ga", 0.3329, 0.9984, 0.0539], ["Ga", 0.167, 0.1672, 0.0543], ["Ga", 0.333, 0.4999, 0.0534], ["Ga", 0.5002, 0.8326, 0.0541], ["Ga", 0.4996, 0.3343, 0.0541], ["Ga", 0.6658, 0.6672, 0.0541], ["Ga", 0.8326, 0.9999, 0.0541], ["Ga", 0.6663, 0.1661, 0.0544], ["Ga", 0.8332, 0.4992, 0.054], ["Ga", 0.0005, 0.8337, 0.0541], ["Ga", 0.001, 0.3338, 0.0531], ["N", 0.0, 0.5, 0.0672], ["N", 0.1667, 0.8333, 0.0672], ["N", 0.0, 0.0, 0.0672], ["N", 0.1667, 0.3333, 0.0672], ["N", 0.3333, 0.6667, 0.0672], ["N", 0.3333, 0.1667, 0.0672], ["N", 0.5, 0.5, 0.0672], ["N", 0.6667, 0.8333, 0.0672], ["N", 0.5, 0.0, 0.0672], ["N", 0.6667, 0.3333, 0.0672], ["N", 0.8333, 0.6667, 0.0672], ["N", 0.8333, 0.1667, 0.0672], ["Ga", 0.0, 0.5, 0.1079], ["Ga", 0.1667, 0.8333, 0.1079], ["Ga", 0.0, 0.0, 0.1079], ["Ga", 0.1667, 0.3333, 0.1079], ["Ga", 0.3333, 0.6667, 0.1079], ["Ga", 0.3333, 0.1667, 0.1079], ["Ga", 0.5, 0.5, 0.1079], ["Ga", 0.6667, 0.8333, 0.1079], ["Ga", 0.5, 0.0, 0.1079], ["Ga", 0.6667, 0.3333, 0.1079], ["Ga", 0.8333, 0.6667, 0.1079], ["Ga", 0.8333, 0.1667, 0.1079], ["N", 0.1667, 0.6667, 0.1212], ["N", 0.3333, 1.0, 0.1212], ["N", 0.1667, 0.1667, 0.1212], ["N", 0.3333, 0.5, 0.1212], ["N", 0.5, 0.8333, 0.1212], ["N", 0.5, 0.3333, 0.1212], ["N", 0.6667, 0.6667, 0.1212], ["N", 0.8333, 1.0, 0.1212], ["N", 0.6667, 0.1667, 0.1212], ["N", 0.8333, 0.5, 0.1212], ["N", 0.0, 0.8333, 0.1212], ["N", 1.0, 0.3333, 0.1212], ["Ga", 0.1667, 0.6667, 0.1618], ["Ga", 0.3333, 1.0, 0.1618], ["Ga", 0.1667, 0.1667, 0.1618], ["Ga", 0.3333, 0.5, 0.1618], ["Ga", 0.5, 0.8333, 0.1618], ["Ga", 0.5, 0.3333, 0.1618], ["Ga", 0.6667, 0.6667, 0.1618], ["Ga", 0.8333, 1.0, 0.1618], ["Ga", 0.6667, 0.1667, 0.1618], ["Ga", 0.8333, 0.5, 0.1618], ["Ga", 0.0, 0.8333, 0.1618], ["Ga", 1.0, 0.3333, 0.1618], ["N", 0.0, 0.5, 0.1751], ["N", 0.1667, 0.8333, 0.1751], ["N", 0.0, 0.0, 0.1751], ["N", 0.1667, 0.3333, 0.1751], ["N", 0.3333, 0.6667, 0.1751], ["N", 0.3333, 0.1667, 0.1751], ["N", 0.5, 0.5, 0.1751], ["N", 0.6667, 0.8333, 0.1751], ["N", 0.5, 0.0, 0.1751], ["N", 0.6667, 0.3333, 0.1751], ["N", 0.8333, 0.6667, 0.1751], ["N", 0.8333, 0.1667, 0.1751], ["Ga", 0.0, 0.5, 0.2158], ["Ga", 0.1667, 0.8333, 0.2158], ["Ga", 0.0, 0.0, 0.2158], ["Ga", 0.1667, 0.3333, 0.2158], ["Ga", 0.3333, 0.6667, 0.2158], ["Ga", 0.3333, 0.1667, 0.2158], ["Ga", 0.5, 0.5, 0.2158], ["Ga", 0.6667, 0.8333, 0.2158], ["Ga", 0.5, 0.0, 0.2158], ["Ga", 0.6667, 0.3333, 0.2158], ["Ga", 0.8333, 0.6667, 0.2158], ["Ga", 0.8333, 0.1667, 0.2158], ["N", 0.1667, 0.6667, 0.229], ["N", 0.3333, 1.0, 0.229], ["N", 0.1667, 0.1667, 0.229], ["N", 0.3333, 0.5, 0.229], ["N", 0.5, 0.8333, 0.229], ["N", 0.5, 0.3333, 0.229], ["N", 0.6667, 0.6667, 0.229], ["N", 0.8333, 1.0, 0.229], ["N", 0.6667, 0.1667, 0.229], ["N", 0.8333, 0.5, 0.229], ["N", 0.0, 0.8333, 0.229], ["N", 1.0, 0.3333, 0.229], ["H", 0.3333, 1.0, 0.2502], ["H", 0.1667, 0.1667, 0.2502], ["H", 0.3333, 0.5, 0.2502], ["H", 0.5, 0.8333, 0.2502], ["H", 0.6667, 0.6667, 0.2502], ["H", 0.6667, 0.1667, 0.2502], ["H", 0.8333, 0.5, 0.2502], ["H", 0.0, 0.8333, 0.2502], ["H", 1.0, 0.3333, 0.2502], ["O", 0.8045, 0.1541, 0.9611], ["Al", 0.4814, 0.8106, 0.6288], ["O", 0.8247, 0.3404, 0.7242], ["Al", 0.2641, 0.815, 0.78], ["O", 0.8751, 0.1651, 0.7467], ["Al", 0.3737, 0.8235, 0.8897], ["O", 0.032, 0.2162, 0.8645], ["Al", 0.7362, 0.1746, 0.8032], ["N", 0.3464, 0.7994, 0.8128], ["Ba", 0.8386, 0.6584, 0.8696], ["O", 0.6377, 0.6006, 0.7661], ["Al", 0.635, 0.7802, 0.8911], ["Al", 0.2033, 0.4927, 0.7867], ["O", 0.491, 0.9706, 0.6202], ["Al", 0.7221, 0.177, 0.7391], ["Al", 0.5045, 0.8233, 0.9474], ["Al", 0.6449, 0.1466, 0.9481], ["O", 0.5557, 0.4525, 0.8199], ["O", 0.9934, 0.703, 0.9147], ["Al", 0.2241, 0.248, 0.7534], ["O", 0.5487, 0.2492, 0.8611], ["O", 0.0029, 0.0415, 0.9642], ["Al", 0.0369, 0.2025, 0.6353], ["O", 0.8112, 0.6919, 0.622], ["Al", 0.5123, 0.1232, 0.6919], ["Al", 0.4593, 0.6467, 0.6883], ["O", 0.5393, 0.2791, 0.7089], ["Al", 0.4506, 0.3589, 0.7233], ["Al", 0.6823, 0.7651, 0.7548], ["N", 0.271, 0.6591, 0.8708], ["O", 0.3063, 0.4196, 0.8531], ["N", 0.4143, 0.2973, 0.7619], ["Al", 0.8654, 0.1041, 0.881], ["O", 0.7771, 0.5504, 0.698], ["N", 0.3741, 0.9596, 0.7571], ["Al", 0.1838, 0.3517, 0.6928], ["O", 0.2049, 0.3143, 0.9598], ["N", 0.8782, 0.2113, 0.6261], ["O", 0.8283, 0.8876, 0.775], ["O", 0.4876, 0.9629, 0.8658], ["Al", 0.8482, 0.0227, 0.9475], ["O", 0.098, 0.6763, 0.7173], ["Al", 0.9606, 0.6514, 0.9492], ["N", 0.388, 0.7405, 0.7132], ["O", 0.7871, 0.2091, 0.882], ["O", 0.7572, 0.7902, 0.7214], ["N", 0.1906, 0.8343, 0.6225], ["Al", 0.347, 0.5518, 0.8795], ["Al", 0.9257, 0.0755, 0.7705], ["Al", 0.6862, 0.6351, 0.7018], ["O", 0.527, 0.6295, 0.8691], ["Ba", 0.0181, 0.8572, 0.6541], ["Al", 0.5965, 0.3109, 0.8268], ["O", 0.2953, 0.8793, 0.9122], ["Al", 0.6135, 0.9172, 0.8444], ["O", 0.6029, 0.0361, 0.8217], ["Al", 0.1313, 0.3573, 0.8441], ["O", 0.5221, 0.9799, 0.9631], ["Al", 0.6101, 0.16, 0.8821], ["O", 0.8535, 0.0921, 0.803], ["O", 0.4562, 0.1512, 0.8094], ["O", 0.0312, 0.6523, 0.8308], ["Al", 0.3528, 0.9979, 0.6358], ["O", 0.0126, 0.516, 0.6194], ["O", 0.1129, 0.8089, 0.9612], ["O", 0.9714, 0.5074, 0.9608], ["O", 0.4767, 0.7945, 0.6649], ["Al", 0.0498, 0.5459, 0.691], ["O", 0.5569, 0.8231, 0.7619], ["O", 0.7156, 0.3616, 0.621], ["O", 0.6098, 0.2731, 0.9652], ["O", 0.5171, 0.53, 0.9598], ["O", 0.6344, 0.6837, 0.6703], ["Al", 0.6532, 0.6685, 0.634], ["O", 0.3159, 0.1321, 0.964], ["N", 0.7434, 0.928, 0.8692], ["O", 0.2337, 0.9443, 0.8393], ["Al", 0.9505, 0.4732, 0.8088], ["O", 0.5071, 0.5347, 0.7119], ["Al", 0.8592, 0.3661, 0.6362], ["O", 0.4956, 0.5237, 0.6211], ["Al", 0.2033, 0.6596, 0.8365], ["N", 0.7731, 0.3454, 0.8178], ["Al", 0.174, 0.1376, 0.946], ["O", 0.9887, 0.4507, 0.7737], ["Al", 0.9899, 0.3603, 0.7434], ["Al", 0.4923, 0.5724, 0.8318], ["Al", 0.1689, 0.663, 0.6306], ["Al", 0.3292, 0.4942, 0.6334], ["O", 0.6715, 0.2176, 0.6744], ["Al", 0.0771, 0.8319, 0.8205], ["Al", 0.6817, 0.6812, 0.9474], ["O", 0.9296, 0.8506, 0.8275], ["Ba", 0.0165, 0.8334, 0.7406], ["Al", 0.4119, 0.9837, 0.8288], ["N", 0.3624, 0.9819, 0.6745], ["O", 0.9047, 0.4405, 0.6708], ["Ba", 0.022, 0.3902, 0.9174], ["O", 0.7036, 0.6992, 0.9121], ["N", 0.6127, 0.7795, 0.8206], ["N", 0.1155, 0.4488, 0.7134], ["N", 0.3227, 0.6481, 0.6193], ["Al", 0.8038, 0.8871, 0.8125], ["O", 0.2949, 0.4847, 0.9125], ["O", 0.3636, 0.678, 0.9621], ["Al", 0.465, 0.2185, 0.9393], ["O", 0.5081, 0.8073, 0.9105], ["Ba", 0.7523, 0.0408, 0.6701], ["O", 0.9145, 0.1014, 0.9161], ["O", 0.061, 0.217, 0.6716], ["O", 0.0825, 0.0853, 0.7607], ["O", 0.813, 0.6543, 0.9633], ["O", 0.3208, 0.4904, 0.6706], ["Al", 0.3594, 0.4316, 0.9392], ["Al", 0.4597, 0.1408, 0.772], ["N", 0.6861, 0.847, 0.9588], ["N", 0.114, 0.4736, 0.8212], ["Al", 0.1479, 0.8675, 0.9245], ["Ba", 0.2768, 0.161, 0.8723], ["O", 0.2486, 0.6526, 0.7662], ["O", 0.1905, 0.3411, 0.6194], ["O", 0.0078, 0.0379, 0.6229], ["O", 0.5939, 0.044, 0.7178], ["Al", 0.2197, 0.6269, 0.73], ["O", 0.6401, 0.8153, 0.6202], ["O", 0.3507, 0.1405, 0.6217], ["O", 0.3763, 0.2959, 0.9239], ["O", 0.2648, 0.2863, 0.7166], ["Al", 0.7495, 0.3791, 0.694], ["Al", 0.4748, 0.8913, 0.7384], ["Al", 0.4985, 0.4672, 0.7835], ["N", 0.5607, 0.1613, 0.9176], ["Al", 0.3375, 0.8098, 0.6823], ["O", 0.1083, 0.8149, 0.7858], ["O", 0.1445, 0.0219, 0.9186], ["N", 0.3904, 0.5463, 0.7977], ["Al", 0.4706, 0.7437, 0.7952], ["O", 0.1488, 0.3492, 0.7641], ["O", 0.1786, 0.6668, 0.6673], ["O", 0.6447, 0.1734, 0.7707]]}, "definitions": "The barrier for holes is the channel's valence edge less the insulator's, and that for electrons is the insulator's conduction edge less the channel's. By our own rule, the glass's valence edge passes over one filled level for every 20 anions, which in oxides usually puts it 0.2 to 0.7 eV under the highest, and with nitrogen can put it further. Its conduction edge passes over up to as many empty levels that are spread over fewer than ten atoms.", "run_times": ["r²SCAN and HSE06 on the channel's crystal (4 atoms): 11 s on 16 vCPUs (Intel Xeon).", "melt, quench and vibrations of the glass with PET-MAD, 6 runs (123 atoms): 1,304 to 2,643 s each on 4 vCPUs (AMD EPYC, Intel Xeon).", "r²SCAN relaxation of the glass in the DFT code, 6 runs (123 atoms): 203 to 426 s each on 16 vCPUs (AMD EPYC, Intel Xeon).", "levels of the glass in the DFT code, once with HSE06 and twice with dielectric-dependent PBE0, 6 runs (123 atoms): 145 to 244 s each on 16 vCPUs (AMD EPYC).", "melt and quench of the insulator on the channel with PET-MAD, 10 runs (308 atoms): 879 to 1,975 s each on 16 vCPUs (AMD EPYC, Intel Xeon).", "r²SCAN relaxation of the stack in the DFT code, 10 runs (398 atoms): 389 to 859 s each on 16 vCPUs (AMD EPYC, Intel Xeon)."]}